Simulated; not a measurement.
{"formula": "Sc3Pd12Al", "space_group": "P4/mmm", "property": "Bader charges", "method": {"name": "r²SCAN, with Bader's analysis of the density", "program": "our DFT code", "known_error": "In our tests on over 100 crystals, our DFT code's and VASP's mean charges of an element differed by 0.01 e in the median, and by about 0.3 e at most, in perchlorates, where our DFT code's match a calculation with all the electrons."}, "notes": ["Sites are numbered by element in the order of the structure's list, and are given only where an element's atoms differ by 0.05 e or more.", "A Bader charge is not an oxidation state: in a salt it's usually smaller, and in an alloy it also counts how the atoms share the space.", "Our own script averages the atoms' charges, and gives any maximum of the density on a bond between two like atoms of a non-metal or metalloid to those atoms.", "Electrons between the atoms, as in an electride, count as an atom's unless the density has a maximum there."], "structure": {"cell": {"a": 3.962, "c": 15.692}, "sites": [["Sc", "1a", 0, 0, 0], ["Sc", "2g", 0, 0, 0.2543], ["Pd", "1c", 0.5, 0.5, 0], ["Pd", "1d", 0.5, 0.5, 0.5], ["Pd", "2h", 0.5, 0.5, 0.2539], ["Pd", "4i", 0, 0.5, 0.1269], ["Pd", "4i", 0, 0.5, 0.3816], ["Al", "1b", 0, 0, 0.5]], "relaxed_in": "r²SCAN", "starting_structure": "a calculated one from the Alexandria database"}, "values": {"mean_charges_e": {"Sc": 1.66, "Pd": -0.56, "Al": 1.69}, "charges_of_unlike_sites_e": {"Pd1": -0.55, "Pd2": -0.47, "Pd3": -0.55, "Pd4": -0.55, "Pd5": -0.59}, "mean_basin_volumes_Å3": {"Sc": 9.9, "Pd": 17.4, "Al": 7.5}}, "ground_state": {"method": "r²SCAN", "program": "our DFT code", "energy_above_hull_meV_per_atom": 11, "magnetic_order": "none"}, "run_times": {"this_property": ["Our DFT code, r²SCAN single point with Bader charges (16 atoms, 864 k-points): 26 s on 16 vCPUs (AMD EPYC)."]}}